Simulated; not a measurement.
{"defect": "a dangling bond on Si, backed by two Si and one Ge (a centre of the Pb family)", "passivant": "CH₃", "place": "0.9 Å into the Si₀.₇₅Ge₀.₂₅ from interface 1, strained Si₀.₇₅Ge₀.₂₅(001) under SiO₂", "stack": "SiO₂ on strained Si₀.₇₅Ge₀.₂₅(001)", "series": ["one dangling bond's passivants (at H106, a dangling bond on Si, backed by two Si and one Ge (a centre of the Pb family)) in a stack of SiO₂ on strained Si₀.₇₅Ge₀.₂₅(001), by the passivant", "CH₃ on the dangling bonds in a stack of SiO₂ on strained Si₀.₇₅Ge₀.₂₅(001)", "CH₃, at the dangling bond that H106 leaves in a stack of SiO₂ on Si(001) (model 3), and in stacks of the same bonding, by the channel's share of Ge"], "model": "The clean cell has 208 atoms and is 10.9 × 10.9 Å in the plane. It repeats 18 Å of Si₀.₇₅Ge₀.₂₅ and 12 Å of amorphous SiO₂, with no vacuum. In the plane the Si₀.₇₅Ge₀.₂₅ has r²SCAN's lattice constant of Si (a = 5.444 Å). The alloy is ordered, but its atoms that bond to the film's anions are all Si, and so are those that bear H. Its band edges are those of a 16-atom cell of another order, which in r²SCAN lay within 0.06 eV (about 10% of the gap) of the mean of six random 64-atom ones. The film is one small, fully bonded network of about 2.2 g/cm³, which stands in for the glass. The channel's atoms with one, two and three bonds to O number 2, 5 and 2 at interface 1, and 2, 5 and 0 at interface 2. The cell has the bonds of a model of SiO₂ on Si(001). That is one of 48 networks that were annealed by switching bonds under a model of springs, with six H atoms on chosen sorts of site. The learned potential PET-MAD relaxed the lowest, and r²SCAN chose among eight for a low energy, a clean gap, a small field in the channel and a usual density. The cell was aged until 47 anneals and pushes with PET-MAD proposed nothing that r²SCAN put 0.01 eV lower. r²SCAN then relaxed its atoms and its period. A real interface has many local structures, and this is only one. The disorder of so small a cell leaves a built-in field of about 0.5 V/nm in the film, in HSE06, which shifts its levels with depth. The alloy's order has two planes of pure Si and two of half Ge in turn, which a trend with depth will follow. The three planes beside interface 2 have no Ge.", "method": "Plane-wave PAW DFT in our DFT code, with waves that fade out about a cutoff of 510 eV and end at 561, the one k-point (¼, ¼, ¼) and 0.01 eV of Gaussian smearing. The meta-GGA r²SCAN and the screened hybrid HSE06 each relaxed all the atoms, at a fixed lattice. The learned potential PET-MAD, which knows no charge, relaxed 10 starts of the bare defect and 70 with the passivant, and proposed their forms. Rough neutral single points, and then the relaxed states' orbitals, suggested which charges could be stable with the Fermi level between about -1.6 and 2.5 eV on HSE06's scale below. No charge past ±4 was tried, nor past ±2 in a cell that differs from the clean one only by an O atom or an added H. r²SCAN relaxed the likeliest forms, and any that were built by rule, with the charge +1, 0 or −1 when bare and 0 with the passivant. In each charge that the passivated one held, it also relaxed any new form among the lowest two that another learned potential found from those forms and 32 or more distortions. For the passivated defect that search had two rounds, whose starts and forms are counted together, repeats included. The second had more and other distortions, and handed up to twice as many forms to r²SCAN. HSE06 relaxed the lowest of them, and further starts. Each charge's lowest state was then solved again with a free spin and a search for lower electronic states. A charge counts only if it stays at the defect, and its periodic images are removed by this study's own solution of Komsa and Pasquarello's model for layered dielectrics. The single points are only of the charges that HSE06 holds. So small a cell can't show a shallow level. A layer's band edges are calculated apart, in the same functional on a k-mesh, and lined up by the potential at its inner atoms. They are the bulk material's, and lack a thin layer's confinement, though a monolayer's are those of the lone sheet. A crystal's have r²SCAN's shift from spin–orbit coupling, which nothing else has, and a glass's lie in the tails of its bands. No energy has vibrations or temperature.", "known_errors": "Against 10 measured activation energies of H₂'s reaction with dangling bonds and of the H's loss, with zero-point terms, HSE06 was 0.35 eV off on average (16% of their size). That missed our marks, but beat predicting no change between like cases. The others' mean misses were: HISS 0.36 eV (17%), r²SCAN 0.39 eV (18%). At the Si and Ge of a channel, its barriers counted from H₂ in the gas were on average 0.33 eV too low (21%), and its energies to free an H atom 0.48 eV too high (18%). Some of the measured barriers count from H₂ dissolved in the oxide, which could move that first error by 0.1 eV (6%) either way. Those are all in Si, SiGe, SiC or SiO₂, and no other material's, passivant's or step's energy was checked. r²SCAN's anharmonic X–H stretches were on average 2.6% from 12 measured ones, some of them on free surfaces. That failed our check, as it did no better between like cases than predicting no change. Against 10 measured levels of dangling bonds at Si and SiC under SiO₂, HSE06 was 0.58 eV off on average (28% of the gap). That failed our check, as it did no better between like cases than predicting no change. On Si its +1/0 levels were on average 0.31 eV too low (28%), and its 0/−1 levels 0.13 eV too high (12%). On SiC those of a C adatom over a second-layer C, which may not be the measured centre, were 2.01 eV too high (62%). Against 46 measured levels of main-group defects in bulk crystals, placed in the middle of such stacks' channels, HSE06 gave a value for 43, and was 0.13 eV off on average (7% of the gap). That missed our marks, but beat predicting no change between like cases. Against 24 measured levels of transition metals placed likewise, HSE06 was 0.18 eV off on average (13% of the gap). That passed our check. Against 9 measured levels in insulators, which are less surely assigned, HSE06 gave a value for 7, and was 0.54 eV off on average (8% of the insulator's calculated gap), mostly too low. That missed our marks, but beat predicting no change between like cases. Against 36 measured valence offsets at insulators, HSE06 was 0.73 eV off on average (36% of their size), mostly too low. That missed our marks, but beat predicting no change between like cases. HSE06's isotropic hyperfine couplings were a median of 22% from 9 measured ones. That missed our marks, but beat predicting no change between like cases. A 4×4 k-mesh moved r²SCAN's formation energies of seven defects by up to 0.03 eV (about 1%) in a stack on Si that is 12 Å wide, and a Si vacancy's by 0.18 eV (about 5%) in one of 11 Å. The search for forms had one round unless the method says two, and it can miss a lower one, above all in a glass. After one round, a harder search put some charge over 0.1 eV lower in r²SCAN in 18 of 70 random defects, by 0.55 eV on average (19% of those formation energies) and up to 1.3. After two, a third round did so in 8 of 50 others, by 0.47 eV on average (23% of those formation energies) and up to 1.0. A state with fewer than two unpaired electrons had our DFT code's light search for lower electronic states, and its standard one lowered none of 180 such states. In 139 defects, VASP's r²SCAN levels on the same structures differed by 0.02 eV on average (0.8% of the first layer's HSE06 gap). In 73 cases drawn at random, a wider search from another seed found a passivated form over 0.1 eV lower in r²SCAN for 21, by up to 3.44 eV (74% of its binding energy). In 69 cases, VASP's r²SCAN binding energy on the same structures differed by 0.03 eV on average (0.5%).", "notes": ["The stack was built round an H atom at this site, so a larger passivant may have less room than one that was there as the insulator grew.", "In each charge the search preferred forms in which the passivant stays as a cap on that atom. One with other bonds can be lower.", "Bare: At a level outside the gap of Si₀.₇₅Ge₀.₂₅, one of the two charges would in time give its carrier to those bands. It stays at the defect here, since this thin cell's gap is wider or its own atoms hold it.", "With the passivant: No other charge was run, as no form had an orbital at the defect that could take one in that range. This cell can't show a shallow level.", "With the passivant: The defect may have further levels in its own layer's wider gap, since a charge whose orbital lies in the bands of Si₀.₇₅Ge₀.₂₅ can't be kept on it here.", "With the passivant: In charge 0 it lies 0.3 Å into the amorphous SiO₂ from interface 1, strained Si₀.₇₅Ge₀.₂₅(001) under SiO₂."], "conventions": "Edges, levels and orbitals count from each functional's own valence edge of Si₀.₇₅Ge₀.₂₅, where that layer comes nearest to the bare defect. A built-in field makes that edge vary with depth, which moves any energy that changes the charge. A binding energy is what it takes to remove the passivant, and a reaction energy is negative where passivation gives energy off. A solid element has its r²SCAN structure, a dense k-mesh, and no spin unless it's Cr, Mn, Fe, Co or Ni. An energy at an edge or at mid-gap has the Fermi level there in Si₀.₇₅Ge₀.₂₅, and each defect in its lowest held charge. Atoms keep their numbers in the clean stack, added ones follow those, and z runs across the layers. Each near atom is at its periodic image nearest the defect, so a bond may cross the cell's edge. An IAO charge is an atom's charge in our DFT code's intrinsic atomic orbitals.", "band_edges_eV": {"HSE06": {"Si₀.₇₅Ge₀.₂₅": {"valence": 0.0, "conduction": 0.91}, "amorphous SiO₂": {"valence": -3.75, "conduction": 3.73}}, "HISS": {"Si₀.₇₅Ge₀.₂₅": {"valence": 0.0, "conduction": 1.17}, "amorphous SiO₂": {"valence": -4.27, "conduction": 4.28}}, "TASK": {"Si₀.₇₅Ge₀.₂₅": {"valence": 0.0, "conduction": 0.84}, "amorphous SiO₂": {"valence": -3.57, "conduction": 4.93}}, "r²SCAN": {"Si₀.₇₅Ge₀.₂₅": {"valence": 0.0, "conduction": 0.57}, "amorphous SiO₂": {"valence": -3.15, "conduction": 3.22}}, "G₀W₀ from HSE06, in the bulk crystal, on HSE06's scale, with no like correction to the defect's levels": {"known_error": "G₀W₀'s edges aren't shown to be better than the hybrids'. It has no vertex terms or vibrations, its gap of Si is 1.41 eV, or 26% over the 1.12 measured at room temperature, and a start from r²SCAN made seven crystals' gaps 6 to 15% narrower.", "Si₀.₇₅Ge₀.₂₅": {"valence": -0.55, "conduction": 0.63}}}, "binding_energy_eV": {"against a free CH₃ radical": {"with both in charge 0": {"HSE06": 2.93, "HISS": 2.98, "r²SCAN": 2.93}, "at the valence edge": {"HSE06": 2.93, "HISS": 2.98, "r²SCAN": 2.93}, "at mid-gap": {"HSE06": 2.93, "HISS": 2.98, "r²SCAN": 2.93}, "at the conduction edge": {"HSE06": 2.58, "HISS": 2.69, "r²SCAN": 2.7}}}, "reaction_energy_at_mid-gap_eV": {"exchanging atoms with graphite and H₂ molecules": {"HSE06": -1.82, "HISS": -1.98, "r²SCAN": -1.83}, "from CH₄, giving off 1/2 H₂": {"HSE06": -0.45, "HISS": -0.53, "r²SCAN": -0.59}}, "effect on the gap of Si₀.₇₅Ge₀.₂₅": {"bare, it has a deep level in the gap; with the passivant, it is neutral across the gap": ["HSE06", "HISS", "r²SCAN"]}, "lowest_held_charges_as_the_Fermi_level_rises_through_that_gap": {"bare": {"HSE06": ["0", "−1"], "HISS": ["0", "−1"], "TASK": ["0", "−1"], "r²SCAN": ["0", "−1"]}, "passivated": {"HSE06": ["0"], "HISS": ["0"], "r²SCAN": ["0"]}}, "charge_transition_levels_eV": {"bare": {"+1/0": {"HSE06": -0.21, "HISS": -0.15, "TASK": -0.48, "r²SCAN": -0.28}, "0/−1": {"HSE06": 0.56, "HISS": 0.89, "TASK": 0.33, "r²SCAN": 0.33}}, "passivated": "No deep level was found."}, "agreement_of_the_functionals": {"spread_of_the_binding_energy_at_mid-gap": "0.05 eV, or 2% of HSE06's binding energy", "all_give_the_reaction_with_the_elements_one_sign": true, "all_give_one_effect_on_the_gap": true}, "bare_at_mid-gap_in_HSE06": [{"charge": "0", "net_spin_moment_mu_B": 1, "atoms": [{"atom": "Si100", "bonds_angstrom": {"Si105": 2.298, "Si92": 2.308, "Ge93": 2.385}, "bond_angles_degrees": [100.2, 113.1, 114.7], "iao_charge": -0.05, "iao_charge_in_the_clean_stack": 0.06}], "largest_move_of_a_host_atom_angstrom": {"within 5 Å": 0.05, "beyond": 0.02}, "hirshfeld_spins": {"Si100": 0.57}, "hyperfine_couplings_MHz": [{"atom": "Si100", "isotope": "Si-29", "isotropic": -293.4, "principal_values": [-430.7, -225.6, -224.0]}, {"atom": "Si84", "isotope": "Si-29", "isotropic": -26.8, "principal_values": [-37.5, -21.8, -21.2]}, {"atom": "Si105", "isotope": "Si-29", "isotropic": 18.1, "principal_values": [7.5, 22.1, 24.6]}, {"atom": "Ge103", "isotope": "Ge-73", "isotropic": -15.3, "principal_values": [-20.8, -12.8, -12.3]}], "localised_orbitals": [{"eV": 0.99, "spin": "down", "filling": 0.0, "share_on_the_near_atoms": 0.78, "largest_shares": {"Si100": 0.43}}], "included_correction_for_periodic_images_eV": 0.0}], "passivated_in_HSE06": [{"charge": "0", "net_spin_moment_mu_B": 0, "atoms": [{"atom": "C209", "bonds_angstrom": {"H212": 1.084, "H211": 1.087, "H210": 1.09, "Si100": 1.881}, "bond_angles_degrees": [107.1, 107.9, 108.8, 109.4, 111.0, 112.5], "iao_charge": -0.76}, {"atom": "H210", "bonds_angstrom": {"C209": 1.09}, "iao_charge": 0.18}, {"atom": "H211", "bonds_angstrom": {"C209": 1.087}, "iao_charge": 0.2}, {"atom": "H212", "bonds_angstrom": {"C209": 1.084}, "iao_charge": 0.18}, {"atom": "Si100", "bonds_angstrom": {"C209": 1.881, "Si105": 2.292, "Si92": 2.322, "Ge93": 2.411}, "bond_angles_degrees": [99.5, 101.4, 109.4, 112.9, 115.8, 117.3], "iao_charge": 0.27, "iao_charge_in_the_clean_stack": 0.06}], "new_bonds_angstrom": {"Si100–C209": 1.88, "C209–H210": 1.09, "C209–H211": 1.09, "C209–H212": 1.08}, "largest_move_of_a_host_atom_angstrom": {"within 5 Å": 0.11, "beyond": 0.07}, "included_correction_for_periodic_images_eV": 0.0, "near_atoms_angstrom": {"C209": [-0.09, 0.08, 0.09], "H210": [-0.01, -0.39, 1.07], "H212": [-1.12, -0.01, -0.23], "H211": [0.16, 1.13, 0.2], "Si100": [1.05, -0.81, -1.12], "Si105": [2.51, -1.85, 0.31], "O107": [-1.92, 1.47, -2.0], "O174": [3.04, -0.53, 1.16], "O197": [-2.71, 1.85, 0.46], "O108": [-0.67, 3.2, -0.87], "Si92": [-0.09, -2.2, -2.59], "O172": [1.73, 1.31, 2.7], "O192": [-2.25, 0.47, 2.64], "Si97": [-2.18, 2.6, -0.87], "Ge93": [2.62, 0.54, -2.36], "O190": [-1.82, -3.15, 0.12], "O200": [1.92, -2.87, 1.47], "Si135": [2.73, 0.04, 2.64], "Si89": [-2.93, 0.41, -2.72], "Si138": [-2.93, 1.83, 2.06], "O196": [-3.83, -1.42, 0.08], "O206": [2.01, -1.16, 3.47], "Si90": [0.07, 3.52, -2.36], "Si117": [1.68, -2.7, 3.07], "Si104": [-4.41, -0.61, -1.23]}}], "hydrogen's_vibrations_in_r²SCAN": {"charge": "0", "stretches_with_only_that_bond's_atoms_moving_per_cm": [{"bond": "C209–H212", "length_angstrom": 1.086, "with_H": {"harmonic": 3140, "anharmonic_fundamental": 3024}, "with_D": {"harmonic": 2305, "anharmonic_fundamental": 2242}}]}, "run_times": ["r²SCAN relaxation in our DFT code, 5 runs (207 to 208 atoms): 37 to 109 s each on 16 vCPUs (AMD EPYC).", "search of the defect's forms with the learned potential PET-MAD, 3 runs (207 to 211 atoms): 158 to 466 s each on 16 vCPUs (AMD EPYC).", "r²SCAN single point with a search for lower states in our DFT code, 4 runs (207 to 208 atoms): 87 to 319 s each on 16 vCPUs (AMD EPYC).", "r²SCAN rough single points on the proposed forms in our DFT code, 6 runs (207 to 211 atoms): 15 to 109 s each on 16 vCPUs (AMD EPYC, AMD EPYC 9755).", "HSE06 relaxation in our DFT code, 4 runs (207 to 208 atoms): 195 to 401 s each on 16 vCPUs (AMD EPYC).", "HSE06 single point with a search for lower states in our DFT code, 2 runs (208 to 211 atoms): 34 to 36 s each on one H100.", "HSE06 single point with a search for lower states in our DFT code, 3 runs (207 atoms): 27 to 33 s each on one H200.", "HISS single point with a search for lower states in our DFT code, 4 runs (207 to 208 atoms): 46 to 58 s each on one H200.", "TASK single point with a search for lower states in our DFT code, 4 runs (207 to 208 atoms): 86 to 239 s each on 16 vCPUs (AMD EPYC).", "r²SCAN relaxation in our DFT code, 6 runs (211 atoms): 11 to 14 s each on one H100.", "relaxations with a learned potential, and not DFT, 2 runs (211 atoms): 7 to 17 s each on one shared H100.", "r²SCAN single point with a search for lower states in our DFT code (211 atoms): 10 s on one H100.", "HSE06 relaxation in our DFT code (211 atoms): 17 s on one H100.", "HISS single point with a search for lower states in our DFT code (211 atoms): 50 s on one H100.", "r²SCAN displacements of hydrogen in our DFT code (211 atoms): 313 s on 16 vCPUs (Intel Xeon 6975P-C)."]}